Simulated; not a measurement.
{"formula": "Ag2GeS3", "space_group": "P2_1/c", "property": "band gap under pressure", "method": {"name": "r²SCAN, from cells of slightly less and more volume with the shape and atoms relaxed, at 0 K", "program": "dft", "known_error": "In our tests of r²SCAN on nine mostly stiff crystals without moments, the gap's dE/d ln V was on average 1.0 eV from the measured one and its dE/dP 7 meV per GPa, though a soft crystal's error per GPa can be many times that."}, "notes": ["The remaining notes are on the crystal's structure and ground state.", "r²SCAN puts Cu's and Ag's filled d levels too high, so such a compound's gap is typically 0.6 to 1.1 eV too narrow, and can close."], "caution": "Some of these results are doubtful; see the notes after them.", "structure": {"cell": {"a": 6.706, "b": 6.72, "c": 13.429, "beta": 118.11}, "sites": [["Ag", "4e", 0.0181, 0.1202, 0.3851], ["Ag", "4e", 0.2638, 0.5262, 0.7518], ["Ge", "4e", 0.3361, 0.6601, 0.4976], ["S", "4e", 0.0454, 0.7429, 0.8408], ["S", "4e", 0.3453, 0.1762, 0.0226], ["S", "4e", 0.3818, 0.6957, 0.1525]], "relaxed_in": "r²SCAN", "starting_structure": "a guess, made by putting other elements into another crystal's structure, and relaxing or resizing it with learned potentials"}, "values": {"gap_slope_with_pressure_meV_per_GPa": 43.2, "gap_slope_with_log_volume_eV": -1.66, "least_direct_gap_slope_with_log_volume_eV": null, "hydrostatic_bulk_modulus_GPa": 38.6}, "ground_state": {"method": "r²SCAN", "program": "dft", "energy_above_hull_meV_per_atom": 11, "band_gap_eV": 1.34, "magnetic_order": "none"}, "notes_on_the_results": {"notes": ["With 2% less and more volume (steps of 0.02 in ln V), and the shape and atoms relaxed, the pressure changes by +0.82 and −0.72 GPa, which is a bulk modulus of 38.6 GPa. Each 1% of volume changes a by 0.37%, b by 0.23% and c by 0.48%, and the angles too.", "The r²SCAN gap changes by +32 meV when squeezed and by −35 meV when stretched, so dE/d ln V is −1.66 eV and dE/dP is 43.2 meV per GPa.", "The least direct gap changes by +33 meV when squeezed and by −42 meV when stretched. Those make no single slope. The squeezed side alone gives a dE/d ln V of −1.63 eV and the stretched side −2.08, and neither counts as a result.", "The remaining notes are on the crystal's structure and ground state.", "The crystal lies 11 meV per atom above another structure of this formula, one from our own calculations in space group Cc.", "Another structure of this formula, one from the Materials Project in space group Cmc2_1, lies 6 meV per atom below the crystal."]}, "run_times": {"this_property": ["r²SCAN relaxation in a fixed cell, 9 runs (24 atoms, 72 k-points): from 29 s (3 steps) to 53 s (7 steps) on 16 vCPUs (AMD EPYC), summing to 6.1 min.", "r²SCAN single point with band energies, 3 runs (24 atoms, 18 k-points, bands at 39 k-points): 13 to 16 s each on 16 vCPUs (AMD EPYC), summing to 43 s.", "Together these used 1.8 vCPU-hours."]}}